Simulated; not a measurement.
{"formula": "Mg3Au2Zn2P4", "space_group": "P-3m1", "property": "optical response and colour of a metal", "method": {"name": "r²SCAN", "program": "dft", "known_error": "In our tests on 21 metals, its reflectance near 633 nm missed the measured one by 4 percentage points in the median, but by 19 to 28 in copper, TiN and AuAl₂, and in an earlier test by 38 in VN."}, "notes": ["The spectrum is that of independent particles, without local fields or spin–orbit coupling. The free electrons' damping isn't calculated, but taken as 0.1 eV. The transitions between bands are smeared by 0.1 eV, and their lifetimes, which would smooth peaks and dips, are left out.", "A reflectance is a flat surface's at normal incidence, and the colour is that of its mirror reflection in daylight. They and ε are means over polarisations. The film is free-standing and has that mean ε, and the sunlight is AM1.5G. The sphere is far smaller than the wavelength, and a value for a range is a mean over photon energy.", "The lowest plasmon is taken as the first energy at which ε₁ rises through zero with an ε₂ under 2, or under 5 if that zero is sharp. The strongest peak of energy loss can lie far higher. Over 8 eV ε₁ often grazes zero, so the plasmon can be many eV wide, and another zero could have counted. Its energy hasn't been tested against measurement."], "structure": {"cell": {"a": 4.095, "c": 13.714}, "sites": [["Mg", "1a", 0, 0, 0], ["Mg", "2c", 0, 0, 0.2689], ["Au", "2d", "1/3", "2/3", 0.1274], ["Zn", "2d", "1/3", "2/3", 0.564], ["P", "2d", "1/3", "2/3", 0.3828], ["P", "2d", "1/3", "2/3", 0.8587]], "relaxed_in": "r²SCAN", "starting_structure": "a guess, made by putting other elements into a structure that a learned potential had relaxed, and scaling its cell"}, "values": {"unscreened_plasma_energy_of_free_electrons_eV": 1.9, "least_unscreened_plasma_energy_over_polarisations_eV": 1.16, "polarisation_of_plasmon_and_onset": "across c", "lowest_plasmon_eV": 17.05, "interband_onset_eV": null, "reflectance_percent": {"450 nm": 43, "550 nm": 40, "633 nm": 40, "650 nm": 39}, "permittivity_at_633_nm": {"ε1": 17, "ε2": 7.7}, "interband_ε2": {"0.5 eV": 16, "0.75 eV": 15, "1 eV": 8.2, "1.25 eV": 5.5, "1.5 eV": 4.3, "2 eV": 8.6, "3 eV": 15, "5 eV": 12}, "colour_CIELAB": {"L*": 70, "a*": 0, "b*": -3, "C*": 3}, "sunlight_absorbed_by_an_opaque_piece_percent": 61, "daylight_through_a_10_nm_film_percent": 33, "width_of_hyperbolic_range_eV": 0.0, "absorption_of_a_small_sphere_in_water_um2_per_um3": {"400 to 700 nm": 7.2, "700 to 1350 nm": 3.8}, "mean_interband_ε2_from_800_to_2500_nm": 9.7}, "ground_state": {"method": "r²SCAN", "program": "dft", "energy_above_hull_meV_per_atom": 151, "magnetic_order": "none"}, "notes_on_the_results": {"notes": ["The free electrons' plasma energy is 1.90 eV (2.2 across c and 1.2 along c). The plasmon is given for light polarised across c, where the crystal conducts best. That polarisation's ε₁ first rises through zero at 0.35 eV, but with an ε₂ of 22 that is too damped to count as a plasmon. The lowest zero that is sharp, or has little loss, is the plasmon at 17.05 eV.", "Up to 8 eV, the mean ε₂ of the transitions between bands has local peaks of 17 at 0.6 eV and 16 at 3.3 eV. For light polarised across c, the ε₂ of the transitions between bands is already over 1 at 0.3 eV, the lowest energy that is looked at, so no onset is given. A clear window, in which it stays under 1 just above the plasmon, is looked for only where the plasmon lies under 5 eV.", "At 633 nm, depending on the polarisation, it reflects 38% across c and 42% along c, a contrast of 3 points by the unrounded values.", "Between 0.5 and 5 eV, a small sphere of it in water absorbs with its most prominent peak at 1.08 eV, where its cross-section for each volume is 5.0 μm² per μm³ and ε is 5.3 + 9.7i for the polarisation that absorbs most. By 5 eV that cross-section has risen further, to 43. The sphere's plasmon needs ε₁ near −3.5 and a small ε₂.", "From 4.19 eV to 5.21 eV, ε₁ is negative for one polarisation and positive for another. But to count as hyperbolic it has to be larger in size than ε₂ in both, and no such range is 0.05 eV wide. Within that stretch it comes nearest at 4.60 eV, where ε is −3.9 + 14i across c and 2.9 + 8.7i along c."]}, "run_times": {"this_property": ["r²SCAN single point with independent-particle optics (11 atoms, 432 k-points, 116 bands, k·p interpolation between the k-points): 76 s on 4 vCPUs (AMD EPYC)."]}}